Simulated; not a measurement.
{"formula": "CaGa2Sb2", "space_group": "P6_3/mmc", "property": "optical response and colour of a metal", "method": {"name": "r²SCAN+rVV10", "program": "dft", "known_error": "In our tests on 21 metals, its reflectance near 633 nm missed the measured one by 4 percentage points in the median, but by 19 to 28 in copper, TiN and AuAl₂, and in an earlier test by 38 in VN."}, "notes": ["The spectrum is that of independent particles, without local fields or spin–orbit coupling. The free electrons' damping isn't calculated, but taken as 0.1 eV. The transitions between bands are smeared by 0.1 eV, and their lifetimes, which would smooth peaks and dips, are left out.", "A reflectance is a flat surface's at normal incidence, and the colour is that of its mirror reflection in daylight. They and ε are means over polarisations. The film is free-standing and has that mean ε, and the sunlight is AM1.5G. The sphere is far smaller than the wavelength, and a value for a range is a mean over photon energy."], "caution": "Some of these results are doubtful; see the notes after them.", "values": {"unscreened_plasma_energy_of_free_electrons_eV": null, "polarisation_of_plasmon_and_onset": "none, as they are those of the mean ε", "lowest_plasmon_eV": null, "interband_onset_eV": 1.07, "reflectance_percent": {"450 nm": 54, "550 nm": 48, "633 nm": 44, "650 nm": 44}, "permittivity_at_633_nm": {"ε1": 23, "ε2": 7.3}, "interband_ε2": {"0.5 eV": 0.06, "0.75 eV": 0.19, "1 eV": 0.74, "1.25 eV": 1.6, "1.5 eV": 2.8, "2 eV": 8.2, "3 eV": 25, "5 eV": 10}, "colour_CIELAB": {"L*": 75, "a*": -1, "b*": -6, "C*": 6}, "sunlight_absorbed_by_an_opaque_piece_percent": 57, "daylight_through_a_10_nm_film_percent": 24, "width_of_hyperbolic_range_eV": 0.0, "absorption_of_a_small_sphere_in_water_um2_per_um3": {"400 to 700 nm": 5.5, "700 to 1350 nm": 0.68}, "mean_interband_ε2_from_800_to_2500_nm": 1.1}, "structure": {"cell": {"a": 4.265, "c": 17.459}, "sites": [["Ca", "2a", 0, 0, 0], ["Ga", "4f", "1/3", "2/3", 0.18], ["Sb", "4f", "1/3", "2/3", 0.6178]], "relaxed_in": "r²SCAN+rVV10", "starting_structure": "a guess, made by putting other elements into another crystal's structure, and relaxing or resizing it with learned potentials"}, "ground_state": {"method": "r²SCAN+rVV10", "program": "dft", "energy_above_hull_meV_per_atom": 13, "magnetic_order": "none"}, "notes_on_the_results": {"notes": ["In this method it is a semimetal, whose few free carriers depend on how the Fermi level is smeared. Their plasma energy comes out about 0.9 eV (0.8 across c and 1.1 along c), which is too rough to count as a value, and the plasmon gets none either.", "Up to 8 eV, the mean ε₂ of the transitions between bands has a local peak of 27 at 2.8 eV. It first reaches 1 at 1.07 eV.", "At 633 nm, depending on the polarisation, it reflects 43% across c and 47% along c, a contrast of 4 points.", "The absorption of a small sphere of it in water has no strong, clear peak between 0.5 and 5 eV, but rises to 55 μm² per μm³ by 5 eV. The sphere's plasmon needs ε₁ near −3.5 and a small ε₂.", "From 2.92 eV to 4.84 eV, ε₁ is negative for one polarisation and positive for another. But to count as hyperbolic it has to be larger in size than ε₂ in both, and no such range is 0.05 eV wide. Within that stretch it comes nearest at 3.71 eV, where ε is −5.5 + 24i across c and 2.6 + 12i along c."]}, "run_times": {"this_property": ["r²SCAN+rVV10 single point with independent-particle optics (10 atoms, 300 k-points, 153 bands, k·p interpolation between the k-points): 69 s on 4 vCPUs (AMD EPYC)."]}}